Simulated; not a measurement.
{"formula": "CaMg5Se6", "space_group": "C2/m", "property": "lattice thermal conductivity", "of": {"temperature_K": 300}, "method": {"name": "the phonons' Boltzmann equation with three-phonon, four-phonon and isotope scattering, and wave-like tunnelling between branches, on forces from r²SCAN", "program": "The DFT code, phono3py 4.13 and FourPhonon 1.3, with our own scripts for the force constants", "known_error": "In our test of r²SCAN near 300 K on 44 crystals that are bonded in three dimensions, it lay typically 13% above single crystals' measured values and 50% above polycrystals', and one in ten was off by a factor of 2."}, "notes": ["Ca and Mg are ordered here on sites with like surroundings, over which a real sample may mix them at random. The conductivity is the ordered model's. Scattering by disorder is left out, so the disordered alloy's may be several times lower, above all where it mixes unlike masses.", "The conductivity is a mean over directions, for the perfect lattice as it is at 0 K, whether or not that survives to this temperature.", "The force constants were fitted to the forces in 118 randomly displaced supercells, with Born charges found by perturbation theory with r²SCAN.", "The strongest bonds set the cubic forces' share, which says little of a loosely held atom.", "The carriers' medians are weighted by the heat that each mode carries, and that of the free path needn't be the product of the other two. These medians follow whichever modes still carry the heat, so more scattering can raise them.", "Branches are counted from the lowest at each wavevector.", "The phonons' mesh has 810 wavevectors, and a listed mode's share of the heat is that of all its equivalent wavevectors together. The modes nearest Γ also stand for the longer waves that the mesh misses, so their shares, and those of the lowest frequencies, depend on the mesh.", "Tunnelling between branches is in the conductivity, and is left out of the shares of the heat and of the medians.", "This cell is nearly made up of copies of a smaller one, whose branches it folds together, so tunnelling's share isn't settled. In our test, on structures that a learned potential relaxed and with its forces, practically pure MgO, Si and AlN in cells of 16 to 64 atoms got 11 to 25% less conductivity than in their own cells, and up to 22% of it counted as tunnelling, against under 1%.", "An element's sites are numbered in the order in which the structure lists them.", "Wavevectors q are in the reciprocal axes of the conventional cell.", "The remaining notes are on the crystal's structure and ground state.", "The gap in r²SCAN is typically 20 to 30% too narrow, by our tests."], "values": {"conductivity_W_per_m_K": 3.6, "conductivity_by_axis_W_per_m_K": {"a": 4.0, "b": 2.9, "c": 3.9}, "principal_conductivities_W_per_m_K": [2.9, 3.6, 4.2], "isotopically_pure_conductivity_W_per_m_K": 3.6, "conductivity_in_100_nm_grains_W_per_m_K": 2.5, "conductivity_by_axis_within_one_100_nm_grain_W_per_m_K": {"a": 2.6, "b": 2.4, "c": 2.6}, "frequency_below_which_heat_is_carried_in_100_nm_grains_cm-1": {"50%": 80, "90%": 142}, "percent_of_heat_by_the_lowest_three_branches_in_100_nm_grains": 58, "lattice_thermal_diffusivity_mm2_per_s": 1.9, "isochoric_heat_capacity_MJ_per_m3_K": 1.83, "heat_carriers": {"median_free_path_nm": 20, "median_speed_km_per_s": 2.8, "median_lifetime_ps": 6.8, "percent_of_heat_capacity_that_carries_half_the_heat": 1.0}, "frequency_below_which_heat_is_carried_cm-1": {"50%": 61, "90%": 132}, "percent_of_heat_by_frequency_cm-1": {"0 to 40": 35, "40 to 60": 15, "60 to 80": 15, "80 to 100": 12, "100 to 120": 9, "120 to 140": 8, "140 to 160": 3, "over 160": 5}, "percent_of_heat_by_branch": {"1": 22, "2": 25, "3": 23, "4": 2, "5": 2, "6": 2, "7 to 36": 24}, "modes_that_carry_the_most_heat": [{"branch": 1, "at": "q = (1/9, 0, −1/9)", "equivalent_wavevectors": 2, "frequency_cm-1": 21, "speed_km_per_s": 3.0, "lifetime_ps": 250, "percent_of_heat": 5.2}, {"branch": 2, "at": "q = (1/9, 0, −1/9)", "equivalent_wavevectors": 2, "frequency_cm-1": 21, "speed_km_per_s": 3.0, "lifetime_ps": 220, "percent_of_heat": 4.6}, {"branch": 3, "at": "q = (0, 0, 1/9)", "equivalent_wavevectors": 2, "frequency_cm-1": 32, "speed_km_per_s": 5.4, "lifetime_ps": 62, "percent_of_heat": 4.1}, {"branch": 3, "at": "q = (1/9, 0, 0)", "equivalent_wavevectors": 2, "frequency_cm-1": 31, "speed_km_per_s": 5.3, "lifetime_ps": 52, "percent_of_heat": 3.4}, {"branch": 2, "at": "q = (1/9, 1/5, 0)", "equivalent_wavevectors": 4, "frequency_cm-1": 26, "speed_km_per_s": 3.1, "lifetime_ps": 87, "percent_of_heat": 3.3}, {"branch": 2, "at": "q = (1/9, 0, 1/9)", "equivalent_wavevectors": 2, "frequency_cm-1": 30, "speed_km_per_s": 3.1, "lifetime_ps": 120, "percent_of_heat": 2.1}, {"branch": 3, "at": "q = (1/9, 1/5, −1/9)", "equivalent_wavevectors": 4, "frequency_cm-1": 47, "speed_km_per_s": 5.2, "lifetime_ps": 16, "percent_of_heat": 1.6}, {"branch": 3, "at": "q = (0, 1/5, 0)", "equivalent_wavevectors": 2, "frequency_cm-1": 30, "speed_km_per_s": 5.3, "lifetime_ps": 22, "percent_of_heat": 1.4}], "heat_capacity_weighted_anharmonic_linewidth_percent_of_frequency": 3.7, "cubic_forces_at_classical_thermal_displacements_percent_of_harmonic": 20, "four_phonon_percent_of_heat_carrying_phonons_scattering": 12, "tunnelling_percent_of_conductivity": null}, "structure": {"cell": {"a": 6.803, "b": 11.792, "c": 6.801, "beta": 109.43}, "sites": [["Ca", "2a", 0, 0, 0], ["Mg", "2d", 0, 0.5, 0.5], ["Mg", "4g", 0, 0.3321, 0], ["Mg", "4h", 0, 0.166, 0.5], ["Se", "4i", 0.259, 0, 0.7401], ["Se", "8j", 0.2409, 0.327, 0.7446]], "relaxed_in": "r²SCAN", "starting_structure": "a calculated one from the Alexandria database"}, "ground_state": {"method": "r²SCAN", "program": "dft", "energy_above_hull_meV_per_atom": 26, "magnetic_order": "none"}, "notes_on_the_results": {"notes": ["The direction of the lowest principal value lies along b.", "The conductivity would be 14% higher without four-phonon scattering, and unchanged in the relaxation-time approximation.", "Our own correction for the longest sound waves, which phono3py's mesh samples poorly, gives 11% of the conductivity.", "The grains' walls are taken to scatter every phonon. The conductivity in grains includes 0.43 W/(m K) of tunnelling, which was calculated again with the walls' scattering added to the modes' widths. The values by axis within one grain include tunnelling.", "Tunnelling isn't calculated again for the mean values without four-phonon scattering and with one isotope of each element, but is held at 0.43 W/(m K).", "By the fitted force constants, the lowest optical mode at Γ is 94 cm⁻¹, with 97% of its kinetic energy on Se (70% on Se2 and 28% on Se1); and the lowest mode of the waves that double the cell, at q = (0, 0, 1/2), is 71 cm⁻¹, moving the atoms mostly along b, with 82% of its kinetic energy on Se (59% on Se2 and 23% on Se1). A mode can be low because its atoms are heavy, so these shares needn't show which atom is held most loosely.", "A separate calculation of its harmonic spectrum, by frozen waves, found no imaginary mode at its own wavevectors."]}, "run_times": {"this_property": ["Drawing of randomly displaced supercells: 2 s on 4 vCPUs (AMD EPYC).", "r²SCAN single point, 112 runs: from 6 s (36 atoms, 12 k-points) to 31 s (60 atoms, 9 k-points) on 16 vCPUs, summing to 26 min.", "r²SCAN single point, 10 runs (36 atoms): from 24 s to 29 s (both of those: 9 k-points) on 4 vCPUs (AMD EPYC), summing to 4.5 min.", "r²SCAN DFPT permittivity and Born charges with their ground state (12 atoms, 36 k-points, further k-points of its own for the field's response): 23 s on 16 vCPUs (AMD EPYC).", "phono3py and FourPhonon, phonon Boltzmann transport with three-phonon scattering and randomly sampled four-phonon processes, after a fit of force constants to given forces (12 atoms, 810 three-phonon q-points): 7.5 min on 16 vCPUs (AMD EPYC).", "Together these used 9.4 vCPU-hours."]}}